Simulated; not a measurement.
{"material": "amorphous Nb₂O₅", "defect": "Bi in place of Nb", "method": "These results are calculated by density functional theory, in the hybrid HSE06 unless a key names another functional. The film is modelled by 6 periodic cells, with no surface, which were chosen from 8 for a low energy and a wide gap. First the learned potential PET-MAD-S 1.6 quenched them from the melt at about 60 K/ps, with springs to keep hot anions from pairing. r²SCAN then aged each by keeping whichever of over 100 local disturbances lowered it, and r²SCAN+rVV10 relaxed it to zero stress. Plain r²SCAN then relaxed its atoms once more. Each site is a random Nb atom of a cell. The film only relaxes about the defect, and isn't melted or annealed with it, so an impurity that was there during growth may be bonded otherwise. Our plane-wave PAW DFT code relaxed each charge at fixed volume and spin, first in r²SCAN (500 eV) from distorted starts and from the neighbouring charges' structures, and then in HSE06 (450 eV) from the best of those, at Γ. Spin–orbit coupling and zero-point motion are left out. Charged cells have Kumagai and Oba's correction, and vertical levels that of Gake et al., both in our own code, with the film's dielectric constants from perturbation theory in r²SCAN, at Γ in one to three of its cells.", "known_error": "In our tests, mostly on vacancies, H and main-group guests in oxides and nitrides, a site's thermodynamic level in HSE06 moved by 0.05 eV in VASP at the same structures (root mean square), by 0.2 in a cell four times as large, and by 0.2 with 60% more starts, which moved a mean of six sites by 0.1. Most hardly moved, and a few by 1 eV or more. Those starts moved HSE06's vertical levels by 0.4 eV, and formation energies in both HSE06 and r²SCAN by 0.2, apart from two sites in Si₃N₄. Where we compared them, HSE06's gaps of such cells lay from about 1.5 eV under measured ones (SiO₂ and AlN) to about 1 over (Nb₂O₅), so whether a level near an edge is in a real film's gap isn't settled.", "check_against_measurements": "In HSE06, eleven vertical levels in amorphous oxides were 0.9 eV from measured absorption, photoemission and detrapping energies (root mean square), which misses our bar of 0.6, though an absorption also has the attraction that these leave out. The error in a change was 1.2 eV, against 2.1 for predicting none. HSE06's thermodynamic levels in two silicate glasses failed against redox potentials in melts: under 80% of pairs were in order, and changes were worse than predicting none. A melt compensates each charge and these cells don't, and the errors follow the defect's charge, by about 1 eV for each unit.", "warnings": ["Some of these results are doubtful; see the notes after them."], "definitions": "A level is the Fermi level at which two relaxed charges are equal in energy, whatever barrier lies between them. A vertical level keeps the atoms of its first charge, and has no attraction between electron and hole. Each method's edges are its own highest filled and lowest empty levels of the same cell with nothing added. They can be tail states, and they and the film's own traps can lie on the miscoordinated atoms that a fast quench leaves. U is the level at which a charge gains an electron less that at which it loses one. It is given only at sites where every carrier is on or beside the defect, and the spin on the Bi changes in both steps with no bond between anions made or broken, so its mean needn't be the difference of the mean levels. A carrier counts as spread if under about half of it lies in a sphere of 15 atoms' volume. So small a cell can't hold a shallow, hydrogen-like state. A state with no unpaired electron is spin-restricted. Each method has its own state of each charge, which is the lowest that it found, except that one with a spread carrier has to be 0.7 eV lower to count, and one with a carrier trapped elsewhere 0.5 eV. Charges that weren't tried can be lower, as the film itself can trap further carriers. A bond is any contact within 0.45 Å of the covalent radii's sum that no third atom bridges at over 80°. Formation energies have the Fermi level at the method's own valence edge, and exchange atoms with rhombohedral Bi and bcc Nb. They leave out what the glass itself gained, where undoing the defect shows a gain. If the Bi held all the change, its formal valence would be the charge plus 5. An atom's spin or share is that in its Voronoi cell.", "charges_tried": ["+1", "0", "−1", "−2", "−3"], "site": "3 of 6", "place_angstrom": [7.67, 9.99, 5.07], "bonds_of_the_Nb_that_was_there_in_r2scan": "O at 1.77, O at 1.97, O at 1.98, O at 2.01, O at 2.05, O at 2.34 Å", "the_host_cells_atoms_by_number_of_bonds_in_r2scan": {"Nb": {"5": 15, "6": 15}, "O": {"1": 1, "2": 58, "3": 16}}, "structure_before_relaxing_made_from_the_r2scan_host": {"lattice_angstrom": [[11.75, 0.633, -0.668], [0.645, 11.845, -0.125], [-0.666, -0.126, 11.288]], "positions_angstrom": {"Nb1": [1.03, 0.92, 2.02], "Nb2": [6.25, 6.37, 5.54], "Nb3": [9.47, 6.59, 7.51], "Nb4": [0.09, 5.66, 10.86], "Nb5": [8.67, 11.7, 2.58], "Nb6": [3.38, 1.25, 7.48], "Nb7": [6.0, 10.78, 8.37], "Nb8": [1.45, 8.86, 9.73], "Nb9": [4.15, 7.57, 7.63], "Nb10": [0.58, 3.43, 3.97], "Nb11": [4.41, 10.89, 3.3], "Nb12": [10.33, 3.9, 0.17], "Nb13": [7.87, 1.0, 9.8], "Nb14": [3.02, 8.23, 1.45], "Nb15": [5.35, 5.57, 0.38], "Nb16": [8.55, 8.78, 1.17], "Nb17": [7.04, 7.08, 9.2], "Nb18": [11.42, 10.81, 0.43], "Nb19": [7.35, 1.25, 6.17], "Nb20": [3.65, 2.7, 1.83], "Nb21": [4.13, 3.24, 5.2], "Nb22": [2.99, 4.23, 8.83], "Nb23": [11.64, 7.61, 2.38], "Nb24": [9.48, 4.25, 5.51], "Nb25": [8.15, 5.89, 2.36], "Nb26": [5.71, 0.15, 0.56], "Nb27": [2.42, 10.56, 6.39], "Nb28": [11.21, 9.23, 5.81], "Nb29": [0.96, 0.78, 9.57], "O30": [3.59, 1.39, 5.61], "O31": [8.13, 5.75, 6.13], "O32": [9.82, 11.8, 10.52], "O33": [11.18, 2.21, 0.68], "O34": [1.4, 8.02, 2.43], "O35": [2.39, 2.18, 9.06], "O36": [2.99, 0.69, 2.69], "O37": [10.12, 4.75, 7.2], "O38": [0.55, 10.19, 6.32], "O39": [8.37, 9.8, 3.23], "O40": [4.38, 6.92, 1.26], "O41": [5.96, 10.76, 4.26], "O42": [0.61, 1.54, 3.81], "O43": [8.98, 5.08, 0.81], "O44": [5.41, 10.92, 1.61], "O45": [3.13, 9.54, 0.25], "O46": [1.53, 0.48, 7.44], "O47": [7.92, 1.45, 7.94], "O48": [4.5, 1.59, 0.55], "O49": [10.93, 4.51, 10.37], "O50": [11.27, 4.06, 4.86], "O51": [7.1, 8.36, 5.47], "O52": [9.52, 9.92, 5.86], "O53": [7.16, 11.25, 6.5], "O54": [5.01, 0.95, 8.31], "O55": [6.58, 4.9, 1.52], "O56": [6.75, 6.25, 3.79], "O57": [10.7, 7.01, 9.0], "O58": [3.63, 3.28, 7.21], "O59": [3.09, 8.11, 9.21], "O60": [2.89, 8.8, 6.75], "O61": [5.62, 6.55, 10.44], "O62": [-0.64, 1.27, 9.3], "O63": [8.01, 10.63, 0.9], "O64": [1.81, 2.95, 2.11], "O65": [8.24, 7.96, 7.9], "O66": [11.47, 8.71, 4.04], "O67": [10.56, 7.38, 6.26], "O68": [1.22, 10.91, 1.94], "O69": [9.6, 7.29, 2.31], "O70": [5.97, 2.27, 5.8], "O71": [6.38, 1.14, 10.79], "O72": [8.73, 2.6, 5.62], "O73": [1.8, 1.0, 0.18], "O74": [5.57, 8.88, 8.31], "O75": [5.22, 10.97, 10.11], "O76": [4.25, 11.04, 7.22], "O77": [11.06, 4.28, 2.01], "O78": [1.36, 7.1, 11.11], "O79": [8.55, 2.7, 10.36], "O80": [10.53, 9.32, 1.21], "O81": [6.77, 1.03, 2.1], "O82": [4.68, 2.9, 3.36], "O83": [1.67, 10.66, 9.24], "O84": [4.66, 7.4, 5.75], "O85": [0.39, 8.4, 8.26], "O86": [2.94, 10.87, 4.67], "O87": [5.23, 4.76, 5.5], "O88": [3.89, 9.15, 2.89], "O89": [11.77, 6.78, 0.6], "O90": [7.25, 7.58, 1.66], "O91": [7.82, 8.21, 10.68], "O92": [10.33, 11.96, 1.94], "O93": [0.59, 5.56, 3.88], "O94": [3.26, 5.87, 7.88], "O95": [4.34, 4.32, 10.01], "O96": [5.9, 6.48, 7.7], "O97": [8.22, 5.74, 9.12], "O98": [8.58, 12.06, 4.48], "O99": [3.9, 4.32, 1.0], "O100": [2.45, 3.8, 4.68], "O101": [8.96, 4.92, 3.73], "O102": [1.45, 4.71, 9.76], "O103": [7.69, 11.03, 9.02], "O104": [-0.15, 9.23, 11.01], "Bi105": [7.67, 9.99, 5.07]}}, "gap_in_hse06_ev": 4.45, "gap_in_r2scan_ev": 3.34, "levels": [{"charges": "+1/0", "above_valence_edge_in_hse06_ev": 1.72, "below_conduction_edge_in_hse06_ev": 2.73, "above_valence_edge_in_r2scan_ev": 0.87, "notes_on_hse06": ["Here the spin changes on the atoms beside the Bi, and hardly on the Bi itself."]}, {"charges": "0/−1", "above_valence_edge_in_hse06_ev": 3.2, "below_conduction_edge_in_hse06_ev": 1.25, "above_valence_edge_in_r2scan_ev": 2.32, "notes_on_hse06": ["Here the spin changes on the atoms beside the Bi, and hardly on the Bi itself."]}, {"charges": "−1/−2", "above_valence_edge_in_hse06_ev": 1.57, "below_conduction_edge_in_hse06_ev": 2.87, "above_valence_edge_in_r2scan_ev": 0.74, "notes_on_hse06": ["Here the spin changes on the atoms beside the Bi, and hardly on the Bi itself."]}, {"charges": "−2/−3", "above_valence_edge_in_hse06_ev": 3.9, "below_conduction_edge_in_hse06_ev": 0.55, "above_valence_edge_in_r2scan_ev": 3.19, "notes_on_hse06": ["Here a carrier lies mainly on the film's atoms beyond the defect's first neighbours at charge −3, in a trap that the film has anyway or that the defect made."]}, {"charges": "0/−2", "above_valence_edge_in_hse06_ev": 2.38, "below_conduction_edge_in_hse06_ev": 2.06, "above_valence_edge_in_r2scan_ev": 1.53}], "vertical_levels": [{"from_charge": "+1", "to_charge": "0", "above_valence_edge_in_hse06_ev": 3.46, "below_conduction_edge_in_hse06_ev": 0.99}, {"from_charge": "−1", "to_charge": "−2", "above_valence_edge_in_hse06_ev": 3.44, "below_conduction_edge_in_hse06_ev": 1.01}, {"from_charge": "−2", "to_charge": "−1", "above_valence_edge_in_hse06_ev": 0.28, "below_conduction_edge_in_hse06_ev": 4.16}], "states_in_hse06": [{"charge": "+1", "unpaired_electrons": 1, "carriers": "on or beside the defect", "lowest_of_the_charges_tried_at_fermi_levels": "below 1.72 eV", "formation_energy_in_r2scan_ev": 6.11, "correction_included_in_hse06_ev": 0.09, "bonds_of_the_added_Bi": "O at 2.17, O at 2.26, O at 2.28, O at 2.30, O at 2.33 Å", "new_bonds_between_anions": ["O51–O56 at 1.30 Å"], "atoms_with_most_spin": [{"atom": "O51", "spin": 0.49, "from_the_added_atom_angstrom": 2.7, "bonds": "O at 1.30, Nb at 2.17 Å"}, {"atom": "O56", "spin": 0.49, "from_the_added_atom_angstrom": 3.8, "bonds": "O at 1.30, Nb at 2.23, Nb at 2.43 Å"}], "other_minima": [{"uncorrected_energy_over_this_in_hse06_ev": 0.93, "unpaired_electrons": 1, "carriers": "some trapped elsewhere in the film"}, {"uncorrected_energy_over_this_in_hse06_ev": 1.02, "unpaired_electrons": 1, "carriers": "some trapped elsewhere in the film"}], "unpaired_electrons_tried_in_either_method": [1], "starts": {"HSE06": 3, "r²SCAN": 13}, "largest_force_ev_per_angstrom": 0.047, "relaxed_positions_of_atoms_that_moved_over_0.15_angstrom": {"Nb2": [6.29, 6.31, 6.12], "Nb3": [9.39, 6.35, 7.49], "Nb9": [4.03, 7.65, 7.79], "Nb12": [10.45, 3.82, 0.09], "Nb17": [6.98, 7.24, 9.26], "Nb24": [9.45, 4.08, 5.39], "Nb25": [8.31, 5.79, 2.18], "O31": [8.07, 5.31, 6.17], "O37": [10.2, 4.69, 7.06], "O38": [0.68, 10.05, 6.32], "O39": [8.46, 9.71, 3.07], "O51": [7.47, 7.19, 4.54], "O52": [9.73, 10.02, 6.06], "O53": [7.01, 11.4, 6.62], "O54": [4.9, 0.98, 8.43], "O56": [6.73, 6.32, 3.94], "O59": [3.15, 8.26, 9.27], "O60": [2.99, 8.71, 6.67], "O65": [7.77, 7.53, 7.33], "O67": [10.36, 7.39, 6.33], "O72": [8.82, 2.4, 5.53], "O74": [5.7, 8.84, 8.44], "O84": [5.23, 7.75, 5.93], "O87": [5.09, 4.9, 5.6], "O94": [3.08, 5.97, 7.86], "O96": [5.63, 6.27, 7.94], "O97": [8.25, 5.95, 9.16], "O98": [8.46, 11.86, 4.55], "O101": [8.83, 4.79, 3.66], "Bi105": [7.61, 9.84, 5.23]}}, {"charge": "0", "unpaired_electrons": 0, "lowest_of_the_charges_tried_at_fermi_levels": "above 1.72 eV and below 2.38 eV", "formation_energy_in_r2scan_ev": 6.98, "bonds_of_the_added_Bi": "O at 2.21, O at 2.27, O at 2.28, O at 2.28, O at 2.34 Å", "new_bonds_between_anions": ["O51–O84 at 1.41 Å"], "unpaired_electrons_tried_in_either_method": [0], "starts": {"HSE06": 1, "r²SCAN": 13}, "largest_force_ev_per_angstrom": 0.029, "relaxed_positions_of_atoms_that_moved_over_0.15_angstrom": {"Nb2": [6.45, 6.32, 5.85], "Nb3": [9.39, 6.35, 7.44], "Nb17": [6.89, 7.18, 9.21], "Nb20": [3.73, 2.62, 1.95], "Nb24": [9.51, 4.01, 5.43], "O31": [8.08, 5.18, 6.24], "O37": [10.26, 4.71, 7.06], "O38": [0.67, 10.08, 6.31], "O39": [8.47, 9.71, 3.03], "O40": [4.35, 6.93, 1.1], "O51": [5.38, 8.1, 6.01], "O52": [9.72, 9.99, 6.02], "O55": [6.54, 5.08, 1.81], "O56": [7.13, 6.7, 4.23], "O61": [5.82, 6.39, 10.52], "O65": [7.77, 7.47, 7.13], "O67": [10.4, 7.38, 6.29], "O72": [8.88, 2.33, 5.56], "O74": [5.74, 8.85, 8.47], "O82": [4.74, 2.78, 3.46], "O84": [4.54, 7.05, 5.58], "O87": [5.39, 4.71, 5.49], "O91": [7.71, 8.31, 10.59], "O94": [3.02, 5.91, 7.86], "O95": [4.21, 4.45, 10.04], "O96": [5.6, 6.35, 7.89], "O97": [8.26, 6.0, 9.1], "O98": [8.49, 11.83, 4.52], "O99": [4.09, 4.25, 1.13], "Bi105": [7.64, 9.73, 5.14]}}, {"charge": "−1", "unpaired_electrons": 1, "carriers": "on or beside the defect", "formation_energy_in_r2scan_ev": 9.3, "correction_included_in_hse06_ev": -0.03, "bonds_of_the_added_Bi": "O at 2.14, O at 2.25, O at 2.29, O at 2.33, O at 2.48 Å", "atoms_with_most_spin": [{"atom": "O74", "spin": 0.51, "from_the_added_atom_angstrom": 4.2, "bonds": "Nb at 2.06, Nb at 2.19, Nb at 2.26 Å"}, {"atom": "O51", "spin": 0.49, "from_the_added_atom_angstrom": 2.5, "bonds": "Nb at 2.02, Nb at 2.18, Bi at 2.48 Å"}], "other_minima": [{"uncorrected_energy_over_this_in_hse06_ev": -0.21, "unpaired_electrons": 1, "carriers": "some trapped elsewhere in the film"}], "unpaired_electrons_tried_in_either_method": [1], "starts": {"HSE06": 2, "r²SCAN": 25}, "largest_force_ev_per_angstrom": 0.019, "relaxed_positions_of_atoms_that_moved_over_0.15_angstrom": {"Nb2": [6.21, 6.13, 5.71], "Nb9": [4.33, 7.76, 7.68], "Nb17": [7.13, 7.04, 9.34], "Nb21": [4.09, 3.09, 5.2], "O31": [8.14, 5.59, 6.29], "O37": [10.28, 4.79, 7.18], "O51": [5.83, 9.2, 7.04], "O52": [9.66, 10.02, 5.92], "O55": [6.55, 5.03, 1.84], "O56": [7.03, 6.67, 4.15], "O60": [3.06, 8.85, 6.7], "O61": [5.83, 6.29, 10.55], "O74": [5.64, 8.7, 8.96], "O76": [4.14, 11.11, 7.42], "O82": [4.65, 2.67, 3.42], "O84": [4.75, 7.25, 5.77], "O87": [5.3, 4.61, 5.32], "O94": [3.38, 5.98, 7.98], "O99": [4.06, 4.21, 1.13], "Bi105": [7.51, 9.64, 5.26]}}, {"charge": "−2", "unpaired_electrons": 0, "carriers": "on or beside the defect", "lowest_of_the_charges_tried_at_fermi_levels": "above 2.38 eV and below 3.90 eV", "formation_energy_in_r2scan_ev": 10.04, "correction_included_in_hse06_ev": -0.05, "bonds_of_the_added_Bi": "O at 2.16, O at 2.18, O at 2.31, O at 2.41 Å", "unpaired_electrons_tried_in_either_method": [0, 2], "starts": {"HSE06": 1, "r²SCAN": 46}, "largest_force_ev_per_angstrom": 0.019, "relaxed_positions_of_atoms_that_moved_over_0.15_angstrom": {"Nb2": [6.44, 6.22, 5.51], "Nb12": [10.26, 3.98, 0.32], "Nb22": [2.9, 4.33, 8.74], "Nb25": [8.0, 5.96, 2.66], "Nb27": [2.55, 10.48, 6.32], "O31": [8.09, 5.49, 6.3], "O35": [2.24, 2.2, 8.97], "O38": [0.72, 10.06, 6.35], "O41": [5.87, 10.83, 4.15], "O43": [8.99, 5.07, 1.12], "O49": [10.77, 4.61, 10.43], "O50": [11.41, 3.92, 4.93], "O51": [7.68, 7.35, 4.45], "O52": [9.69, 9.95, 5.93], "O53": [7.0, 11.49, 6.58], "O54": [4.86, 0.99, 8.41], "O55": [6.62, 5.04, 1.31], "O56": [6.6, 5.36, 3.75], "O59": [3.19, 8.25, 9.09], "O60": [3.12, 8.66, 6.49], "O61": [5.53, 6.64, 10.34], "O65": [8.08, 7.86, 7.62], "O84": [5.36, 7.71, 5.75], "O87": [4.98, 4.91, 5.56], "O95": [4.24, 4.38, 9.91], "O97": [8.2, 5.88, 9.17], "O101": [9.17, 5.05, 3.89], "Bi105": [7.59, 9.43, 5.09]}}, {"charge": "−3", "unpaired_electrons": 1, "carriers": "some trapped elsewhere in the film", "lowest_of_the_charges_tried_at_fermi_levels": "above 3.90 eV", "formation_energy_in_r2scan_ev": 13.23, "correction_included_in_hse06_ev": -0.1, "bonds_of_the_added_Bi": "O at 2.18, O at 2.18, O at 2.33, O at 2.43 Å", "atoms_with_most_spin": [{"atom": "Nb9", "spin": 0.68, "from_the_added_atom_angstrom": 4.5, "bonds": "O at 1.90, O at 1.99, O at 2.02, O at 2.08, O at 2.12, O at 2.34 Å"}], "other_minima": [{"uncorrected_energy_over_this_in_hse06_ev": 0.05, "unpaired_electrons": 1}], "unpaired_electrons_tried_in_either_method": [1], "starts": {"HSE06": 3, "r²SCAN": 32}, "largest_force_ev_per_angstrom": 0.021, "relaxed_positions_of_atoms_that_moved_over_0.15_angstrom": {"Nb2": [6.44, 6.22, 5.51], "Nb12": [10.25, 3.99, 0.32], "Nb15": [5.35, 5.64, 0.24], "Nb17": [7.01, 7.22, 9.11], "Nb25": [7.99, 5.98, 2.67], "Nb27": [2.55, 10.5, 6.31], "O31": [8.13, 5.49, 6.29], "O35": [2.25, 2.17, 8.98], "O37": [10.27, 4.78, 7.2], "O38": [0.72, 10.07, 6.32], "O41": [5.88, 10.82, 4.13], "O43": [9.0, 5.09, 1.11], "O44": [5.36, 10.85, 1.49], "O49": [10.74, 4.62, 10.42], "O50": [11.42, 3.93, 4.92], "O51": [7.77, 7.3, 4.41], "O52": [9.68, 9.94, 5.92], "O53": [7.02, 11.48, 6.57], "O54": [4.88, 1.01, 8.39], "O55": [6.64, 5.09, 1.28], "O56": [6.57, 5.37, 3.72], "O60": [3.14, 8.69, 6.5], "O61": [5.54, 6.68, 10.29], "O65": [8.13, 7.87, 7.57], "O74": [5.78, 8.95, 8.25], "O79": [8.48, 2.79, 10.47], "O84": [5.49, 7.76, 5.64], "O87": [4.98, 4.91, 5.57], "O97": [8.22, 5.9, 9.14], "O101": [9.15, 4.98, 3.86], "Bi105": [7.57, 9.36, 5.08]}}], "notes_on_the_results": {"warnings": ["A later check found that this learned potential's quench tends to leave Nb₂O₅ too open. We haven't tested how that affects the defects."]}}